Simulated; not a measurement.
{"formula": "Ga3AlP4", "space_group": "I-42m", "property": "point defect", "of": {"defect": "interstitial P"}, "method": {"name": "HSE06 supercell at one k-point, with the atoms held where r²SCAN left them after a search in PBEsol, and corrected for its size", "program": "VASP 6.6.1, with our DFT code for the band gap and the permittivities, and pydefect 0.10.1 for the correction", "known_error": "This sort of defect wasn't checked systematically, but donors' levels deeper than 0.1 eV were 0.3 eV from measured ones on average, and anion vacancies' 0.5 eV."}, "notes": ["Each charge's spin was chosen at a k-point that splits degenerate levels, and in PBEsol unless another came close there, so a higher one may be the true one. Only its likeliest places were calculated, so a lower one may have been missed. Only the nearest neighbours are listed, so longer bonds may be left out.", "The remaining notes are on the crystal's structure and ground state.", "The gap in r²SCAN is typically 20 to 30% too narrow, by our tests."], "caution": "Some of these results are doubtful; see the notes after them.", "values": {"host_band_gap_eV": 2.29, "stable_charges": [1, 0, -1], "transition_levels": [{"charges": "+1/0", "above_valence_band_eV": 1.23, "below_conduction_band_eV": 1.06}, {"charges": "0/-1", "above_valence_band_eV": 1.3, "below_conduction_band_eV": 0.99}]}, "structure": {"cell": {"a": 5.459, "c": 10.918}, "sites": [["Ga", "2a", 0, 0, 0], ["Ga", "4d", 0, 0.5, 0.25], ["Al", "2b", 0, 0, 0.5], ["P", "8i", 0.2503, 0.2503, 0.375]], "relaxed_in": "r²SCAN", "starting_structure": "a calculated one from the Alexandria database"}, "ground_state": {"method": "r²SCAN", "program": "our DFT code", "energy_above_hull_meV_per_atom": 3, "magnetic_order": "none"}, "notes_on_the_results": {"notes": ["Charges from +1 to −3 were calculated, in a supercell of 48 atoms whose images lie 10.2 Å apart. There, at one mean-value k-point, away from Γ, VASP relaxed 17 defect structures with PBEsol, and then, with r²SCAN, the best at each charge that the defect held. A relaxation stops, often at its first step in the second functional, once it is predicted to gain under 4 meV more in the first or 8 meV in the second, and that gain is counted. One that runs out of steps may have up to 50 meV left. The size correction (after Kumagai and Oba) uses a static permittivity of 10.9.", "VASP then ran HSE06 on four of the defect's structures and on the perfect cell, with the atoms held. Those are the states that were stable in r²SCAN or might become so, and the hybrid hasn't tested any other charge. The valence-band top is the perfect cell's highest level, moved by r²SCAN's step from its k-point to the true top, and the gap of 2.3 eV is HSE06's by our DFT code.", "As the Fermi level rises through the gap, the defect's charge goes from +1 to 0, then −1. (+1/0) lies 1.23 eV above the valence-band top and 1.06 eV below the conduction-band bottom. (0/−1) lies 1.30 eV above the valence-band top and 0.99 eV below the conduction-band bottom.", "Counting from the valence-band top, the study from r²SCAN's energies, in the same gap, has (+1/0) at 1.12 eV; (0/−1) at 1.30 eV.", "At a charge of −1, it has 1 P at 2.23 Å, 2 Ga at 2.24 to 2.40 Å and 1 Al at 2.42 Å, and one P atom has moved 1.2 Å away from it. At a charge of 0, with one unpaired electron and 69% of the atoms' spin on two P, it has 1 P at 2.12 Å, 2 Ga at 2.27 to 2.51 Å and 1 Al at 2.48 Å, and one P atom has moved 1.1 Å away from it. At a charge of +1, it has 2 P at 2.20 Å and 1 Ga at 2.23 Å, and one Ga atom has moved 0.9 Å away from it.", "The charge 0 is stable by only 0.04 eV, which is within this method's error, so it may not be stable at all."]}, "run_times": {"this_property": ["Our DFT code, r²SCAN single point (8 atoms, 75 k-points): 3 s on 4 vCPUs (AMD EPYC 9R45).", "Our DFT code, HSE06 single point with band energies (8 atoms, 75 k-points, bands at 3 k-points): 34 s on 16 vCPUs (AMD EPYC).", "Our DFT code, r²SCAN single point with band energies (8 atoms, 147 k-points, bands at 4 k-points): 13 s on 4 vCPUs (Intel Xeon Platinum 8259CL).", "Our DFT code, r²SCAN DFPT Γ-point phonons, permittivity and Born charges with their ground state (8 atoms, 5×5×5 k-mesh, further k-points of its own for the field's response): 97 s on 4 vCPUs (Intel Xeon Platinum 8259CL).", "pydefect, finite-size charge corrections, 26 runs: 2 to 3 s each on 4 vCPUs (AMD EPYC), summing to 54 s.", "Its runs, timed or not, include those on the perfect crystal, and the semilocal search for the defect's structures."]}}